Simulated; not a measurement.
{"formula": "Y3RhGa3Sn2", "space_group": "P-62m", "property": "electric field gradients and quadrupole couplings", "method": {"name": "r²SCAN", "program": "dft", "known_error": "In our tests on 74 crystals, 83 quadrupole couplings of various elements lay typically 10% from the measured ones, and within 25% four times in five, though small ones can be far off."}, "notes": ["The gradients are for atoms at rest. Vzz is the tensor's principal value of largest size. A coupling is the size of eQVzz/h, for the isotope's tabulated quadrupole moment Q (Stone, IAEA, INDC(NDS)-0833, 2021).", "Spin–orbit coupling is left out, which can move the gradients at and beside Sn. In our tests it moved some heavy elements' by next to nothing, and Bi's in Bi₂Se₃ by over half."], "caution": "Some of these results are doubtful; see the notes after them.", "values": {"sites": {"Y": {"Vzz_1e21_V_per_m2": 1.83, "asymmetry": 0.5}, "Rh": {"Vzz_1e21_V_per_m2": 2.66, "asymmetry": 0.0}, "Ga": {"Vzz_1e21_V_per_m2": -9.33, "asymmetry": 0.04, "Vzz_axis": "along c", "isotope": "69Ga", "quadrupole_coupling_size_MHz": 38.6, "highest_NQR_line_MHz": 19.3}, "Sn": {"Vzz_1e21_V_per_m2": -17.5, "asymmetry": 0.0}}}, "structure": {"cell": {"a": 7.241, "c": 4.32}, "sites": [["Y", "3f", 0.3893, 0, 0], ["Rh", "1a", 0, 0, 0], ["Ga", "3g", 0.7795, 0, 0.5], ["Sn", "2d", "1/3", "2/3", 0.5]], "relaxed_in": "r²SCAN", "starting_structure": "a calculated one from the Alexandria database"}, "ground_state": {"method": "r²SCAN", "program": "dft", "energy_above_hull_meV_per_atom": 44, "magnetic_order": "none"}, "notes_on_the_results": {"notes": ["By Löwdin's projections, Ga's p orbital along the axis of Vzz holds 0.93 electrons, and the two across it 0.67 each on average. These counts move charge from anions to cations, so they compare only between sites with like neighbours, and to about 0.03 electron. In our tests such counts followed large changes of a gradient, but not always those of about 10%.", "At Y, Rh and Sn, a coarser mesh of k-points may change the gradient by up to a quarter, or by 0.04 × 10²¹ V/m² where it is small."]}, "run_times": {"this_property": ["r²SCAN single point with electric field gradients (9 atoms, 2,736 k-points): 24 s on 16 vCPUs (AMD EPYC).", "r²SCAN single point with electric field gradients (9 atoms, 1,215 k-points): 41 s on 4 vCPUs (AMD EPYC).", "r²SCAN single point (9 atoms, 588 k-points): 40 s on 4 vCPUs (AMD EPYC).", "Together these used 12 vCPU-minutes."]}}